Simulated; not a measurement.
{"formula": "C10H12IN3", "space_group": "P-1", "property": "orbital make-up of the electronic states", "method": {"name": "r²SCAN+rVV10, with Löwdin's projections of the states", "program": "our DFT code", "known_error": "In our tests on 61 crystals, our DFT code and VASP agreed within 0.05 eV on a centre and 1 point on a share nine times in ten, but another choice of orbitals often changes a share by 10 to 60% of itself, and typically moves a centre by 0.1 eV, or by 0.3 for an early metal's d and 0.7 for a metal's p."}, "notes": ["Our DFT code projects the states on free atoms' orbitals, made orthogonal by Löwdin's method, and our own script averages over energy, so counts and shares are approximate.", "A shell's centre is the mean energy of the middle 80% of its filled states, over all its element's atoms, and its marks are the means around their 10% and 90% points. Its count includes its share of the bonds, so a formally empty shell has one too.", "What a shell has below the lowest energy that is counted, as in the 2s bands of N, O and F, is left out, so its count can be short.", "Energies are from the valence-band top, and states are counted down to −12 eV. A shell may have gaps between its marks, so its centre is a mean and needn't be a level. Weight in a distant band can pull a mark far out, and the centre too.", "The shares of the highest filled and the lowest empty state are means over any states that are degenerate with them. Those within 0.3 eV can differ, since a flatter band nearby can outweigh that state.", "The rest of the states lies in shells that aren't named, such as most elements' outer s, or in no orbital, as between the atoms.", "These states are calculated without spin–orbit coupling, which would split I 5p.", "The remaining notes are on the crystal's structure and ground state.", "With spin–orbit coupling a gap in r²SCAN+rVV10 is usually too narrow, so it needn't be nearer the real one than the gap without."], "caution": "The crystal's structure or ground state is in some doubt; see the notes after the results.", "structure": {"cell": {"a": 7.749, "b": 8.211, "c": 9.914, "alpha": 114.26, "beta": 103.61, "gamma": 93.37}, "sites": [["C", "2i", 0.0323, 0.5035, 0.2108], ["C", "2i", 0.0433, 0.6496, 0.9304], ["C", "2i", 0.0569, 0.2192, 0.004], ["C", "2i", 0.1028, 0.2319, 0.6322], ["C", "2i", 0.2129, 0.5352, 0.2943], ["C", "2i", 0.2159, 0.2567, 0.5366], ["C", "2i", 0.2354, 0.2506, 0.0873], ["C", "2i", 0.3119, 0.4053, 0.2291], ["C", "2i", 0.3368, 0.1523, 0.4955], ["C", "2i", 0.3624, 0.7636, 0.1055], ["H", "2i", 0.0003, 0.0989, 0.8957], ["H", "2i", 0.0386, 0.8144, 0.4367], ["H", "2i", 0.147, 0.1346, 0.6768], ["H", "2i", 0.1892, 0.3615, 0.4981], ["H", "2i", 0.27, 0.6514, 0.4053], ["H", "2i", 0.3199, 0.1531, 0.0418], ["H", "2i", 0.312, 0.8196, 0.2061], ["H", "2i", 0.3613, 0.0486, 0.5357], ["H", "2i", 0.4048, 0.8714, 0.0766], ["H", "2i", 0.4135, 0.1673, 0.4213], ["H", "2i", 0.4531, 0.4202, 0.2878], ["H", "2i", 0.4743, 0.6954, 0.1274], ["N", "2i", 0.1061, 0.4031, 0.7634], ["N", "2i", 0.219, 0.6317, 0.9759], ["N", "2i", 0.2566, 0.4854, 0.8748], ["I", "2i", 0.2702, 0.832, 0.7268]], "relaxed_in": "r²SCAN+rVV10", "starting_structure": "a measured one from the Crystallography Open Database"}, "values": {"filled_shells": {"C 2p": {"electrons_per_atom": 2.8, "centre_eV": -5.41, "lower_mark_eV": -9.1, "upper_mark_eV": -1.8}, "H 1s": {"electrons_per_atom": 0.7, "centre_eV": -6.07, "lower_mark_eV": -9.6, "upper_mark_eV": -3.8}, "N 2p": {"electrons_per_atom": 2.4, "centre_eV": -5.98, "lower_mark_eV": -9.2, "upper_mark_eV": -2.4}, "I 5p": {"electrons_per_atom": 5.7, "centre_eV": -0.12, "lower_mark_eV": -0.3, "upper_mark_eV": 0.0}}, "shares_within_0.3_eV_of_the_valence_band_top_percent": {"I 5p": 93, "C 2p": 4, "H 1s": 1, "N 2p": 1, "the rest": 2}, "shares_within_0.3_eV_of_the_conduction_band_bottom_percent": {"N 2p": 59, "C 2p": 34, "H 1s": 2, "I 5p": 1, "the rest": 3}, "shares_of_the_highest_filled_state_percent": {"I 5p": 94, "C 2p": 3, "N 2p": 1, "the rest": 1}, "shares_of_the_lowest_empty_state_percent": {"N 2p": 59, "C 2p": 35, "H 1s": 2, "the rest": 3}}, "ground_state": {"method": "r²SCAN+rVV10", "program": "our DFT code", "energy_above_hull_meV_per_atom": 257, "magnetic_order": "none"}, "notes_on_the_results": {"notes": ["The remaining notes are on the crystal's structure and ground state.", "In our tests on crystals of molecules, so narrow a gap in r²SCAN+rVV10 was typically 25 to 40% narrower than HSE06's, which may itself be too narrow."]}, "run_times": {"this_property": ["Our DFT code, r²SCAN+rVV10 single point with density of states (52 atoms, 48 k-points, 448-point k-mesh for the density of states): 3.5 min on 16 vCPUs (Intel Xeon)."]}}